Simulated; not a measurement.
{"formula": "NbVFe2Sb2", "space_group": "Pm", "property": "Bader charges", "method": {"name": "r²SCAN, with Bader's analysis of the density", "program": "our DFT code", "known_error": "In our tests on over 100 crystals, our DFT code's and VASP's mean charges of an element differed by 0.01 e in the median, and by about 0.3 e at most, in perchlorates, where our DFT code's match a calculation with all the electrons."}, "notes": ["Sites are numbered by element in the order of the structure's list, and are given only where an element's atoms differ by 0.05 e or more.", "A Bader charge is not an oxidation state: in a salt it's usually smaller, and in an alloy it also counts how the atoms share the space.", "Our own script averages the atoms' charges, and gives any maximum of the density on a bond between two like atoms of a non-metal or metalloid to those atoms.", "Electrons between the atoms, as in an electride, count as an atom's unless the density has a maximum there.", "The values leave out spin–orbit coupling.", "The remaining notes are on the crystal's structure and ground state.", "r²SCAN puts the magnetic metals Cr, Fe and Co too low in energy beside many of their compounds, so one that has been made can seem unstable, most of all where that element is among its competing phases.", "r²SCAN can give a metal moments that are too large, or that the real one lacks, and can choose the wrong order."], "caution": "The crystal's structure or ground state is in some doubt; see the notes after the results.", "values": {"mean_charges_e": {"Nb": 1.09, "V": 1.01, "Fe": -0.65, "Sb": -0.4}, "charges_of_unlike_sites_e": {"Fe1": -0.69, "Fe2": -0.64, "Fe3": -0.61, "Fe4": -0.65, "Fe5": -0.65, "Fe6": -0.68, "Fe7": -0.57, "Fe8": -0.69}, "mean_basin_volumes_Å3": {"Nb": 15.0, "V": 11.8, "Fe": 14.2, "Sb": 22.9}}, "structure": {"cell": {"a": 8.298, "b": 4.152, "c": 12.445, "beta": 109.44}, "sites": [["Nb", "1a", 0, 0, 0], ["Nb", "1a", 0.2499, 0, 0.4994], ["Nb", "1a", 0.5014, 0, 0.0008], ["Nb", "1b", 0.1251, 0.5, 0.749], ["V", "1a", 0.7513, 0, 0.501], ["V", "1b", 0.3755, 0.5, 0.2513], ["V", "1b", 0.6275, 0.5, 0.7514], ["V", "1b", 0.8759, 0.5, 0.2503], ["Fe", "1a", 0.0593, 0, 0.6229], ["Fe", "1a", 0.3148, 0, 0.1278], ["Fe", "1a", 0.5667, 0, 0.6257], ["Fe", "1a", 0.8141, 0, 0.1284], ["Fe", "1b", 0.1878, 0.5, 0.3728], ["Fe", "1b", 0.4409, 0.5, 0.874], ["Fe", "1b", 0.687, 0.5, 0.3753], ["Fe", "1b", 0.9341, 0.5, 0.8739], ["Sb", "1a", 0.1257, 0, 0.2501], ["Sb", "1a", 0.3794, 0, 0.7493], ["Sb", "1a", 0.6263, 0, 0.2529], ["Sb", "1a", 0.8719, 0, 0.7485], ["Sb", "1b", 0.2517, 0.5, 0.0021], ["Sb", "1b", 0.5039, 0.5, 0.5009], ["Sb", "1b", 0.7511, 0.5, 0.0017], ["Sb", "1b", 0.9958, 0.5, 0.4972]], "relaxed_in": "r²SCAN", "starting_structure": "a calculated one from the Open Quantum Materials Database"}, "ground_state": {"method": "r²SCAN", "program": "our DFT code", "energy_above_hull_meV_per_atom": 53, "magnetic_order": "ferrimagnetic", "kind_of_order_is_decided_in_this_method": false}, "notes_on_the_results": {"notes": ["The remaining notes are on the crystal's structure and ground state.", "The ground state's bands, in r²SCAN, touch or overlap only slightly, and that functional can close a real gap."]}, "run_times": {"this_property": ["Our DFT code, r²SCAN single point with Bader charges (24 atoms, 240 k-points, spin-polarised): 9.4 min on 16 vCPUs (AMD EPYC)."]}}